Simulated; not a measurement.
{"formula": "ScInO3", "space_group": "R-3", "property": "point defect", "of": {"defect": "In on Sc's site"}, "method": {"name": "HSE06 supercell at one k-point, with the atoms held where r²SCAN left them after a search in PBEsol, and corrected for its size", "program": "VASP 6.6.1, with our DFT code for the band gap and the permittivities, and pydefect 0.10.1 for the correction", "known_error": "This sort of defect wasn't checked systematically, but donors' levels deeper than 0.1 eV were 0.3 eV from measured ones on average, and anion vacancies' 0.5 eV."}, "notes": ["Charges from +2 to −2 were calculated, in a supercell of 60 atoms whose images lie 9.6 Å apart. There, at one mean-value k-point, away from Γ, VASP relaxed 16 defect structures with PBEsol, and then, with r²SCAN, the best at each charge that the defect held. A relaxation stops, often at its first step in the second functional, once it is predicted to gain under 4 meV more in the first or 8 meV in the second, and that gain is counted. One that runs out of steps may have up to 50 meV left. The size correction (after Kumagai and Oba) uses a static permittivity of 14.4 to 16.0 by axis.", "An electron that might trap itself beside it wasn't sought.", "The remaining notes are on the crystal's structure and ground state.", "The gap in r²SCAN is typically 20 to 30% too narrow, by our tests."], "caution": "Some of these results are doubtful; see the notes after them.", "values": {"stable_charges": null, "transition_levels": null}, "structure": {"cell": {"a": 5.418, "c": 14.408}, "sites": [["Sc", "6c", 0, 0, 0.1455], ["In", "6c", 0, 0, 0.3579], ["O", "18f", 0.0082, 0.3029, 0.7519]], "relaxed_in": "r²SCAN", "starting_structure": "a calculated one from the Open Quantum Materials Database"}, "ground_state": {"method": "r²SCAN", "program": "our DFT code", "energy_above_hull_meV_per_atom": 37, "magnetic_order": "none"}, "notes_on_the_results": {"notes": ["VASP then ran HSE06 on two of the defect's structures and on the perfect cell, with the atoms held. Those are the states that were stable in r²SCAN or might become so, and the hybrid hasn't tested any other charge. The valence-band top is the perfect cell's highest level, moved by r²SCAN's step from its k-point to the true top, and the gap of 4.9 eV is HSE06's by our DFT code.", "Its levels in HSE06 aren't settled, since the study in r²SCAN, with self-interaction taken out, traps a hole on it, and the hybrid binds it less than that study does, and by under 0.6 eV if at all, on a structure from that study.", "Counting from the valence-band top, the study from r²SCAN's energies, in the same gap, has (+1/0) at 0.43 eV. That study's energy at a charge of +1 isn't plain r²SCAN's, whose self-interaction tends to spread a carrier. The trapped hole's energy is taken from its orbital, as calculated in the same structure without that carrier. Not all of that study's levels are settled.", "These further numbers aren't settled. By HSE06's own states, at +1 and 0, (+1/0) lies 0.18 eV above the valence-band top."]}, "run_times": {"this_property": ["Our DFT code, r²SCAN single point (10 atoms, 98 k-points): 6 s on 4 vCPUs (Intel Xeon 6975P-C).", "Our DFT code, HSE06 single point with band energies (10 atoms, 50 k-points, bands at 2 k-points): 25 s on 16 vCPUs (AMD EPYC).", "Our DFT code, r²SCAN single point with band energies (10 atoms, 196 k-points, bands at 4 k-points): 4 s on 4 vCPUs (AMD EPYC 9R45).", "Our DFT code, r²SCAN DFPT Γ-point phonons, permittivity and Born charges with their ground state (10 atoms, 98 k-points, further k-points of its own for the field's response): 34 s on 4 vCPUs (Intel Xeon Platinum 8488C).", "pydefect, finite-size charge corrections, 19 runs: 2 to 3 s each on 4 vCPUs (AMD EPYC), summing to 44 s.", "Its runs, timed or not, include those on the perfect crystal, and the semilocal search for the defect's structures."]}}